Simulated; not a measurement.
{"formula": "LaTa2Fe9", "space_group": "R-3m", "property": "relaxed structure and formation energy", "method": {"name": "r²SCAN", "program": "dft", "known_error": "On magnetic metals in our tests, it missed measured formation enthalpies by 0.08 eV per atom and volumes by 2% on average. Its competing phases and elements may have used any of our builds. Put on one zero, their energies agreed within 0.13 meV per atom in nine of ten, but about one magnetic run in fifty ended in another state."}, "notes": ["A learned potential took the relaxation's first steps, and DFT finished it. No distortion of lower symmetry was looked for, except any that an order of spins or orbitals brings, so the crystal may be unstable against one.", "The values with spin–orbit coupling rest on a further run, with no atom moved and the spins started along c. All the others leave it out.", "The hull is built from a list of measured and predicted phases of these elements, in the same method. Most of those were relaxed by a learned potential and then loosely by DFT, which in a few left the potential's cell as it was.", "In our tests the cohesive energies of 22 transition metals missed by 0.4 eV per atom on average, and a compound carries its elements' errors in proportion.", "The states at the Fermi level are averaged over about 0.1 eV.", "A label such as Fe1 counts that element's sites, in the structure's order.", "Our list of phases has no other structure of this formula, so none was compared.", "r²SCAN puts the magnetic metals Cr, Fe and Co too low in energy beside many of their compounds, so one that has been made can seem unstable, most of all where that element is among its competing phases. In our tests, the formation energies of CoSb, Co₂P, Zr₂Co, HfCo₂, FeGe, FeSi and Cr₃Si lay about 0.1 to 0.2 eV per atom above measured ones, but those of Pt's alloys with Cr or Fe (CrPt₃, FePt, FePt₃ and Fe₃Pt) lay about as far below.", "The magnetic orders were compared without spin–orbit coupling, which is strong on Ta, and can change which is lowest.", "r²SCAN can give a metal moments that are too large, or that the real one lacks, and can choose the wrong order."], "values": {"formation_energy_eV_per_atom": 0.041, "energy_above_hull_meV_per_atom": 84, "cohesive_energy_eV_per_atom": 5.11, "band_gap_eV": 0.0, "states_at_fermi_level_per_eV_per_atom": 0.65, "unenhanced_sommerfeld_coefficient_mJ_per_K2_per_mol_of_atoms": 1.53, "density_g_per_cm3": 9.72, "volume_Å3_per_atom": 14.28, "magnetic_order": "ferrimagnetic", "kind_of_order_is_decided_in_this_method": true, "net_moment_μB_per_formula_unit": 18.66, "formation_energy_with_spin_orbit_eV_per_atom": 0.038, "band_gap_with_spin_orbit_eV": 0.0, "states_at_fermi_level_with_spin_orbit_per_eV_per_atom": 0.67, "dimensions_of_bonding": 3, "is_polar": false, "nearest_neighbours_Å": {"Fe–Fe": 2.39, "Ta–Fe": 2.8, "La–Fe": 2.87}, "neighbours": {"La": "18 Fe (6 at 2.87 and 12 at 3.25 Å) and 2 Ta at 3.48 Å", "Ta": "12 Fe (3 at 2.80, 6 at 2.85 and 3 at 2.92 Å), 3 Ta at 3.05 Å and 1 La at 3.48 Å", "Fe1": "6 Fe at 2.39 Å and 6 Ta at 2.92 Å [icosahedron]", "Fe2": "9 Fe (3 at 2.53, 3 at 2.55 and 3 at 2.87 Å) and 3 La at 2.87 Å", "Fe3": "7 Fe at 2.39 to 2.55 Å, 3 Ta (1 at 2.80 and 2 at 2.85 Å) and 2 La at 3.25 Å [icosahedron]"}, "lowest_mixture_of_other_formulas": [{"formula": "TaFe5", "space_group": "F-43m", "share_of_atoms": 0.833, "formation_energy_eV_per_atom": -0.043, "structure_is_from": "Alexandria"}, {"formula": "TaFe2", "space_group": "P6_3/mmc", "share_of_atoms": 0.083, "formation_energy_eV_per_atom": -0.083, "structure_is_from": "the Materials Project"}, {"formula": "La", "share_of_atoms": 0.083}], "energy_above_that_mixture_meV_per_atom": 84}, "structure": {"cell": {"a": 4.976, "c": 23.97}, "sites": [["La", "3a", 0, 0, 0], ["Ta", "6c", 0, 0, 0.1452], ["Fe", "3b", 0, 0, 0.5], ["Fe", "6c", 0, 0, 0.3331], ["Fe", "18h", 0.1652, 0.8348, 0.2459]], "relaxed_in": "r²SCAN", "before_relaxation": {"source": "a guess, made by putting other elements into a known structure and scaling its cell", "space_group": "R-3m", "cell": {"a": 4.921, "c": 23.66}, "sites": [["La", "3a", 0, 0, 0], ["Ta", "6c", 0, 0, 0.1441], ["Fe", "3b", 0, 0, 0.5], ["Fe", "6c", 0, 0, 0.3335], ["Fe", "18h", 0.1645, 0.8355, 0.2467]]}}, "notes_on_the_results": {"notes": ["The formation energy is relative to double hcp La, bcc Ta and ferromagnetic bcc Fe."]}, "run_times": {"relaxation_and_ground_state": ["The learned potential PET-OMat, first guess at the structure, which DFT may not use (12 atoms): 13 s on 4 vCPUs (AMD EPYC).", "r²SCAN single point, 4 runs (12 atoms, spin-polarised): from 37 s to 3.2 min (both of those: 256 k-points, light settings) on 4 vCPUs, summing to 5.6 min.", "r²SCAN relaxation, 3 runs (spin-polarised): from 13 s (12 atoms, 256 k-points, 6 steps) to 32 s (24 atoms, 128 k-points, 6 steps) on 16 vCPUs (AMD EPYC), summing to 62 s.", "r²SCAN single point, 12 runs (12 atoms, 256 k-points, light settings): from 18 s to 2.3 min (both of those: spin-polarised) on 4 vCPUs, summing to 12 min.", "r²SCAN single point, 10 runs (spin-polarised): from 10 s to 54 s (both of those: 24 atoms, 128 k-points, light settings) on 16 vCPUs, summing to 4.4 min.", "r²SCAN single point with band energies (12 atoms, 784 k-points, bands at 150 k-points, spin-polarised): 23 s on 16 vCPUs (AMD EPYC).", "r²SCAN single point with density of states (12 atoms, 108 k-points, 864-point k-mesh for the density of states, spin-polarised): 10 s on 16 vCPUs (AMD EPYC).", "r²SCAN+SOC single point with density of states (12 atoms, 108 k-points, 864-point k-mesh for the density of states): 53 s on 16 vCPUs (Intel Xeon).", "Together these used 3.0 vCPU-hours."]}}